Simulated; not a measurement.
{"formula": "La3In4Al2", "space_group": "C2/m", "property": "optical response and colour of a metal", "method": {"name": "r²SCAN", "program": "dft", "known_error": "In our tests on 21 metals, its reflectance near 633 nm missed the measured one by 4 percentage points in the median, but by 19 to 28 in copper, TiN and AuAl₂, and in an earlier test by 38 in VN."}, "notes": ["The spectrum is that of independent particles, without local fields or spin–orbit coupling. The free electrons' damping isn't calculated, but taken as 0.1 eV. The transitions between bands are smeared by 0.1 eV, and their lifetimes, which would smooth peaks and dips, are left out.", "A reflectance is a flat surface's at normal incidence, and the colour is that of its mirror reflection in daylight. They and ε are means over polarisations. The film is free-standing and has that mean ε, and the sunlight is AM1.5G. The sphere is far smaller than the wavelength, and a value for a range is a mean over photon energy.", "r²SCAN misplaces the f levels of La, so the transitions from or to them are unreliable.", "The lowest plasmon is taken as the first energy at which ε₁ rises through zero with an ε₂ under 2, or under 5 if that zero is sharp. The strongest peak of energy loss can lie far higher. Over 8 eV ε₁ often grazes zero, so the plasmon can be many eV wide, and another zero could have counted. Its energy hasn't been tested against measurement."], "caution": "The crystal's structure or ground state is in some doubt; see the notes after the results.", "structure": {"cell": {"a": 11.632, "b": 4.836, "c": 9.267, "beta": 110.99}, "sites": [["La", "2a", 0, 0, 0], ["La", "4i", 0.3327, 0, 0.3338], ["In", "4i", 0.0663, 0, 0.395], ["In", "4i", 0.2959, 0, 0.9553], ["Al", "4i", 0.3968, 0, 0.7261]], "relaxed_in": "r²SCAN", "starting_structure": "a calculated one from the Alexandria database"}, "values": {"unscreened_plasma_energy_of_free_electrons_eV": 2.82, "least_unscreened_plasma_energy_over_polarisations_eV": 2.64, "polarisation_of_plasmon_and_onset": "in the direction in which the crystal conducts best", "lowest_plasmon_eV": 12.38, "interband_onset_eV": null, "reflectance_percent": {"450 nm": 50, "550 nm": 56, "633 nm": 61, "650 nm": 61}, "permittivity_at_633_nm": {"ε1": -4.6, "ε2": 23}, "interband_ε2": {"0.5 eV": 55, "0.75 eV": 36, "1 eV": 27, "1.25 eV": 27, "1.5 eV": 29, "2 eV": 22, "3 eV": 15, "5 eV": 8.4}, "plasmonic_quality_−ε1/ε2_at_633_nm": 0.2, "colour_CIELAB": {"L*": 80, "a*": 2, "b*": 6, "C*": 6}, "sunlight_absorbed_by_an_opaque_piece_percent": 43, "daylight_through_a_10_nm_film_percent": 26, "width_of_hyperbolic_range_eV": 0.0, "absorption_of_a_small_sphere_in_water_um2_per_um3": {"400 to 700 nm": 16, "700 to 1350 nm": 4.3}, "mean_interband_ε2_from_800_to_2500_nm": 33}, "ground_state": {"method": "r²SCAN", "program": "dft", "energy_above_hull_meV_per_atom": 28, "magnetic_order": "none"}, "notes_on_the_results": {"notes": ["The free electrons' plasma energy is 2.82 eV (3.0 nearly perpendicular to the ab plane, 2.8 along b and 2.6 at 6° from a). The plasmon is given for light polarised in the direction in which the crystal conducts best. That polarisation's ε₁ first rises through zero at 1.12 eV, but with an ε₂ of 28 that is too damped to count as a plasmon. The lowest zero that is sharp, or has little loss, is the plasmon at 12.38 eV.", "For light polarised in the direction in which the crystal conducts best, the ε₂ of the transitions between bands is already over 1 at 0.3 eV, the lowest energy that is looked at, so no onset is given. A clear window, in which it stays under 1 just above the plasmon, is looked for only where the plasmon lies under 5 eV.", "At 633 nm, by axis, ε is −13 + 23i at 44° from a, −0.96 + 23i at 23° from c and −0.42 + 24i along b. Depending on the polarisation, the reflectance runs from 57 to 68%, a contrast of 11 points.", "The absorption of a small sphere of it in water has no strong, clear peak between 0.5 and 5 eV, but rises to 66 μm² per μm³ by 5 eV. The sphere's plasmon needs ε₁ near −3.5 and a small ε₂.", "From 2.24 eV to 3.01 eV, ε₁ is negative for one polarisation and positive for another, and that is the widest of several such stretches. But to count as hyperbolic it has to be larger in size than ε₂ in both, and no such range is 0.05 eV wide. Within that stretch it comes nearest at 2.76 eV, where ε is −4.3 + 9.2i at 45° from a and 3.0 + 17i at 24° from c.", "The remaining notes are on the crystal's structure and ground state.", "Started from a learned potential's guess instead, DFT relaxes the crystal into another form, with space group C2/m and 28.26 Å³ per atom, which is 8 meV per atom lower, and which the energy above the hull doesn't count."]}, "run_times": {"this_property": ["r²SCAN single point with independent-particle optics (9 atoms, 240 k-points, 120-point k-mesh for the optics, 150 bands, k·p interpolation between the k-points): 1.9 min on 4 vCPUs (AMD EPYC)."]}}